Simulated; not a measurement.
{"series": "CH3NC* + O* → CH2NC* + OH*, on the clean faces of conductors", "what_changes": "the face", "about": "These values are gathered from the members' own records, and the series may have further members that aren't given here. A pair of members is compared in the methods that have both. The methods disagree on it if two put it in opposite orders, each by more than any stated margin, and it's otherwise too close to tell if one is within that margin. Signs are counted likewise. A percentage is null where the mean size is within the margin. Agreement between methods doesn't show that they're right.", "quantities": [{"quantity": "the reaction's energy, in eV", "methods_and_checks": ["Plane-wave PAW DFT. rev-vdW-DF2 made the structures and vibrations, from starts that learned potentials proposed, and r²SCAN+rVV10, optB88-vdW and RPBE are single points on those structures. optB88-vdW is close kin to rev-vdW-DF2, so their agreement shows little, and RPBE has no dispersion, so it binds large fragments too weakly. A star marks what is adsorbed. Each fragment is alone in its cell on a clean face, where a film that grows is crowded and rough. Energies are electronic, with no zero-point energy unless they say so. Against 9 binding energies of H, O and small molecules on Ru, Rh and Ir, derived from measurements, the mean absolute error was 0.33 eV (29% of the mean size) in rev-vdW-DF2, 0.49 (43%) in r²SCAN+rVV10, 0.33 (29%) in optB88-vdW and 0.29 (25%) in RPBE. In rev-vdW-DF2, all of them were too strong. RPBE's error is mostly that of NH₃ and two alkanes, which it binds too weakly or not at all. In rev-vdW-DF2, 7 differences between them of over 0.2 eV (0.61 on average) were 25% off, and 100% had the right sign. So rev-vdW-DF2 missed our pass mark (0.2 eV and 25%, with differences under 50% off and 85% right in sign). Trends between faces are barely tested. No measured case had a halogen, a precursor or a large ligand, or was on Mo or a compound."], "members": [{"member": "Co(0001)", "rev-vdW-DF2": 0.62, "r²SCAN+rVV10": 0.51, "optB88-vdW": 0.68, "RPBE": 0.84}, {"member": "Cu(111)", "rev-vdW-DF2": 0.24, "r²SCAN+rVV10": 0.25, "optB88-vdW": 0.27, "RPBE": 0.27}, {"member": "Mo(110)", "rev-vdW-DF2": 1.13, "r²SCAN+rVV10": 1.14, "optB88-vdW": 1.19, "RPBE": 1.29}, {"member": "Mo(111)", "rev-vdW-DF2": 0.55, "r²SCAN+rVV10": 0.49, "optB88-vdW": 0.57, "RPBE": 0.46}, {"member": "Ni(111)", "rev-vdW-DF2": 0.62, "r²SCAN+rVV10": 0.48, "optB88-vdW": 0.63, "RPBE": 0.7}, {"member": "Ru(0001)", "rev-vdW-DF2": 0.72, "r²SCAN+rVV10": 0.78, "optB88-vdW": 0.76, "RPBE": 0.75}, {"member": "W(110)", "rev-vdW-DF2": 1.29, "r²SCAN+rVV10": 1.35, "optB88-vdW": 1.34, "RPBE": 1.44}], "agreement": {"margin": 0.05, "all methods but RPBE": {"on_each_member's_sign": {"agree": 7, "disagree": 0}, "on_each_pair's_order": {"agree": 18, "disagree": 0, "too_close_to_tell": 3}}, "all methods": {"on_each_member's_sign": {"agree": 7, "disagree": 0}, "on_each_pair's_order": {"agree": 16, "disagree": 1, "too_close_to_tell": 4}}, "r²SCAN+rVV10 against rev-vdW-DF2": {"on_each_member's_sign": {"agree": 7, "disagree": 0}, "on_each_pair's_order": {"agree": 18, "disagree": 0, "too_close_to_tell": 3}, "mean_difference": -0.0243, "mean_absolute_difference_as_percent_of_the_mean_size": 8.7, "mean_absolute_difference_in_changes_between_members_as_percent_of_their_mean_size": 22.9}, "optB88-vdW against rev-vdW-DF2": {"on_each_member's_sign": {"agree": 7, "disagree": 0}, "on_each_pair's_order": {"agree": 20, "disagree": 0, "too_close_to_tell": 1}, "mean_difference": 0.0386, "mean_absolute_difference_as_percent_of_the_mean_size": 5.2, "mean_absolute_difference_in_changes_between_members_as_percent_of_their_mean_size": 5.7}, "RPBE against rev-vdW-DF2": {"on_each_member's_sign": {"agree": 7, "disagree": 0}, "on_each_pair's_order": {"agree": 18, "disagree": 1, "too_close_to_tell": 2}, "mean_difference": 0.0829, "mean_absolute_difference_as_percent_of_the_mean_size": 14.7, "mean_absolute_difference_in_changes_between_members_as_percent_of_their_mean_size": 29.7}}}, {"quantity": "the barrier, as the rise from the reactants to the highest of them, the top and the products, in eV", "methods_and_checks": ["Plane-wave PAW DFT. rev-vdW-DF2 made the structures and vibrations, from starts that learned potentials proposed, and r²SCAN+rVV10, optB88-vdW and RPBE are single points on those structures. optB88-vdW is close kin to rev-vdW-DF2, so their agreement shows little, and RPBE has no dispersion, so it binds large fragments too weakly. A star marks what is adsorbed. Each fragment is alone in its cell on a clean face, where a film that grows is crowded and rough. Energies are electronic, with no zero-point energy unless they say so. Against 15 barriers of small molecules on Ru, Rh, Ir and NiAl, derived from measurements (three are those of functionals that match molecular beams, one of them RPBE), the mean absolute error was 0.41 eV (46% of the mean size) in rev-vdW-DF2, 0.50 (55%) in r²SCAN+rVV10, 0.35 (39%) in optB88-vdW and 0.16 (18%) in RPBE. On average rev-vdW-DF2 put the 7 from the gas 0.56 eV (77%) too low, the 5 splittings on the surface 0.29 eV (31%) too low and the 3 recombinations 0.28 eV (22%) too high. In rev-vdW-DF2, 29 differences between them of over 0.2 eV (0.87 on average) were 58% off, and 86% had the right sign. So rev-vdW-DF2 missed our pass mark (0.2 eV and 25%, with differences under 50% off and 85% right in sign). RPBE met it. Trends between faces are barely tested. No measured case had a halogen, a precursor or a large ligand, or was on Mo or a silicide."], "members": [{"member": "Co(0001)", "rev-vdW-DF2": 1.14, "r²SCAN+rVV10": 1.1, "optB88-vdW": 1.23, "RPBE": 1.45}, {"member": "Cu(111)", "rev-vdW-DF2": 0.57, "r²SCAN+rVV10": 0.59, "optB88-vdW": 0.6, "RPBE": 0.72}, {"member": "Mo(110)", "rev-vdW-DF2": 1.74, "r²SCAN+rVV10": 1.86, "optB88-vdW": 1.77, "RPBE": 1.75}, {"member": "Mo(111)", "rev-vdW-DF2": 1.28, "r²SCAN+rVV10": 1.25, "optB88-vdW": 1.37, "RPBE": 1.34}, {"member": "Ni(111)", "rev-vdW-DF2": 1.16, "r²SCAN+rVV10": 1.05, "optB88-vdW": 1.2, "RPBE": 1.36}, {"member": "Ru(0001)", "rev-vdW-DF2": 1.31, "r²SCAN+rVV10": 1.4, "optB88-vdW": 1.38, "RPBE": 1.45}, {"member": "W(110)", "rev-vdW-DF2": 1.78, "r²SCAN+rVV10": 1.95, "optB88-vdW": 1.79, "RPBE": 1.8}], "agreement": {"margin": 0.05, "all methods but RPBE": {"on_each_member's_sign": {"agree": 7, "disagree": 0}, "on_each_pair's_order": {"agree": 18, "disagree": 0, "too_close_to_tell": 3}}, "all methods": {"on_each_member's_sign": {"agree": 7, "disagree": 0}, "on_each_pair's_order": {"agree": 15, "disagree": 1, "too_close_to_tell": 5}}, "r²SCAN+rVV10 against rev-vdW-DF2": {"on_each_member's_sign": {"agree": 7, "disagree": 0}, "on_each_pair's_order": {"agree": 18, "disagree": 0, "too_close_to_tell": 3}, "mean_difference": 0.0314, "mean_absolute_difference_as_percent_of_the_mean_size": 6.5, "mean_absolute_difference_in_changes_between_members_as_percent_of_their_mean_size": 25.7}, "optB88-vdW against rev-vdW-DF2": {"on_each_member's_sign": {"agree": 7, "disagree": 0}, "on_each_pair's_order": {"agree": 18, "disagree": 0, "too_close_to_tell": 3}, "mean_difference": 0.0514, "mean_absolute_difference_as_percent_of_the_mean_size": 4.0, "mean_absolute_difference_in_changes_between_members_as_percent_of_their_mean_size": 8.0}, "RPBE against rev-vdW-DF2": {"on_each_member's_sign": {"agree": 7, "disagree": 0}, "on_each_pair's_order": {"agree": 15, "disagree": 1, "too_close_to_tell": 5}, "mean_difference": 0.127, "mean_absolute_difference_as_percent_of_the_mean_size": 9.9, "mean_absolute_difference_in_changes_between_members_as_percent_of_their_mean_size": 27.1}}}]}